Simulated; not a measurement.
{"formula": "HfTaCu2Si4", "space_group": "P4mm", "property": "Bader charges", "method": {"name": "r²SCAN, with Bader's analysis of the density", "program": "our DFT code", "known_error": "In our tests on over 100 crystals, our DFT code's and VASP's mean charges of an element differed by 0.01 e in the median, and by about 0.3 e at most, in perchlorates, where our DFT code's match a calculation with all the electrons."}, "notes": ["Sites are numbered by element in the order of the structure's list, and are given only where an element's atoms differ by 0.05 e or more.", "A Bader charge is not an oxidation state: in a salt it's usually smaller, and in an alloy it also counts how the atoms share the space.", "Our own script averages the atoms' charges, and gives any maximum of the density on a bond between two like atoms of a non-metal or metalloid to those atoms.", "Electrons between the atoms, as in an electride, count as an atom's unless the density has a maximum there.", "The values leave out spin–orbit coupling."], "structure": {"cell": {"a": 3.609, "c": 8.866}, "sites": [["Hf", "1a", 0, 0, 0], ["Ta", "1b", 0.5, 0.5, 0.4609], ["Cu", "2c", 0.5, 0, 0.7273], ["Si", "1a", 0, 0, 0.5503], ["Si", "1b", 0.5, 0.5, 0.9045], ["Si", "2c", 0.5, 0, 0.2369]], "relaxed_in": "r²SCAN", "starting_structure": "a calculated one from the Open Quantum Materials Database"}, "values": {"mean_charges_e": {"Hf": 1.48, "Ta": 1.09, "Cu": -0.23, "Si": -0.53}, "charges_of_unlike_sites_e": {"Si1": -0.49, "Si2": -0.67, "Si3": -0.47}, "mean_basin_volumes_Å3": {"Hf": 13.3, "Ta": 14.3, "Cu": 11.8, "Si": 16.1}}, "ground_state": {"method": "r²SCAN", "program": "our DFT code", "energy_above_hull_meV_per_atom": 9, "magnetic_order": "none"}, "run_times": {"this_property": ["Our DFT code, r²SCAN single point with Bader charges (8 atoms, 768 k-points): 39 s on 4 vCPUs (AMD EPYC)."]}}